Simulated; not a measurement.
{"formula": "Sc2RuAu", "space_group": "P4/mmm", "property": "surface energy and work function", "of": {"face": "(1 0 0)", "terminations": ["RuAu, with 2 Sc at 1.64 Å beneath it as cut", "2 Sc, with RuAu at 1.63 Å beneath it as cut"]}, "method": {"name": "r²SCAN on a slab", "program": "dft", "known_error": "In our r²SCAN tests, work functions were 0.2 eV too low on average and up to 0.7 (37 faces of 16 crystals), and five elements' mean surface energies within 21% of measurement; compounds' are untested."}, "notes": ["The surface stress is rough: in our test on one face of a metal, it went from 0.8 to 1.9 N/m with the mesh and the thickness.", "The cut breaks 18.4 Sc–Au (2.93 Å), 18.4 Sc–Ru (2.77 Å), 9.2 Sc–Sc (3.27 Å) and 4.6 Au–Au (3.27 Å) bonds per nm², for the two new faces together.", "The slab's two sides differ, so its energy and stress are their means, and any pair of numbers is in the order of the terminations.", "The slab is bare and stoichiometric. A learned potential (PET-OMat) chose its cut and starting positions, from which r²SCAN relaxed it, with its middle held. A reconstruction may have been missed, and no other thickness was tried.", "The values leave out spin–orbit coupling."], "values": {"mean_surface_energy_J_per_m2": 1.97, "work_function_eV": [4.28, 3.37], "mean_tensile_surface_stress_averaged_over_directions_N_per_m": 0.8, "outer_atoms_move_out_from_slab_middle_A": [{"Ru": -0.33, "Au": -0.07}, {"Sc": -0.12}]}, "structure": {"cell": {"a": 3.27, "c": 6.651}, "sites": [["Sc", "2g", 0, 0, 0.2302], ["Ru", "1c", 0.5, 0.5, 0], ["Au", "1d", 0.5, 0.5, 0.5]], "relaxed_in": "r²SCAN", "starting_structure": "a calculated one from the Alexandria database", "slab": {"atoms": 20, "thickness_A": 16.3, "surface_cell": {"a": 3.27, "b": 6.65, "gamma": 90.0}}}, "ground_state": {"method": "r²SCAN", "program": "dft", "energy_above_hull_meV_per_atom": 0, "magnetic_order": "none"}, "notes_on_the_results": {"notes": ["Another cut of this face gives 1.81 J/m².", "Another cut of this face gives 2.04 J/m²."]}, "run_times": {"this_property": ["The learned potential PET-OMat, first guess at the structure, which DFT may not use (4 atoms): 10 s on 4 vCPUs (Intel Xeon).", "The learned potential PET-OMat, screening and relaxations of candidate slabs, 3 runs (at most 112 atoms): from 23 s (1 face) to 1.9 min (14 faces) on 16 vCPUs, summing to 2.8 min.", "r²SCAN relaxation in a fixed cell (8 atoms, 144 k-points, cell with vacuum, 4 steps): 20 s on 4 vCPUs (AMD EPYC).", "r²SCAN relaxation in a fixed cell, 5 runs (cell with vacuum): from 83 s (20 atoms, 72 k-points, 5 steps) to 2.9 min (40 atoms, 36 k-points, 5 steps) on 16 vCPUs (Intel Xeon), summing to 9.9 min.", "r²SCAN single point, 5 runs: from 29 s (4 atoms, 2,890 k-points) to 79 s (8 atoms, 1,700 k-points) on 4 vCPUs (Intel Xeon), summing to 4.6 min.", "r²SCAN single point, 7 runs: from 18 s (8 atoms, 1,620 k-points) to 2.4 min (40 atoms, 81 k-points, cell with vacuum) on 16 vCPUs, summing to 8.8 min.", "Together these used 6.1 vCPU-hours.", "These runs were for 6 cuts of its faces together."]}}